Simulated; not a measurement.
{"formula": "C3H3BrN2", "space_group": "P2_1/c", "property": "orbital make-up of the electronic states", "method": {"name": "r²SCAN+rVV10, with Löwdin's projections of the states", "program": "our DFT code", "known_error": "In our tests on 61 crystals, our DFT code and VASP agreed within 0.05 eV on a centre and 1 point on a share nine times in ten, but another choice of orbitals often changes a share by 10 to 60% of itself, and typically moves a centre by 0.1 eV, or by 0.3 for an early metal's d and 0.7 for a metal's p."}, "notes": ["Our DFT code projects the states on free atoms' orbitals, made orthogonal by Löwdin's method, and our own script averages over energy, so counts and shares are approximate.", "A shell's centre is the mean energy of the middle 80% of its filled states, over all its element's atoms, and its marks are the means around their 10% and 90% points. Its count includes its share of the bonds, so a formally empty shell has one too.", "Energies are from the valence-band top, and states are counted down to −12 eV. A shell may have gaps between its marks, so its centre is a mean and needn't be a level. Weight in a distant band can pull a mark far out, and the centre too.", "The shares of the highest filled and the lowest empty state are means over any states that are degenerate with them. Those within 0.3 eV can differ, since a flatter band nearby can outweigh that state.", "The rest of the states lies in shells that aren't named, such as most elements' outer s, or in no orbital, as between the atoms.", "These states are calculated without spin–orbit coupling, which would split Br 4p.", "The remaining notes are on the crystal's structure and ground state.", "In a crystal of molecules, the gap in r²SCAN+rVV10 was typically 35 to 45% narrower than by G₀W₀ in our tests."], "caution": "Some of these results are doubtful; see the notes after them.", "structure": {"cell": {"a": 3.807, "b": 12.314, "c": 9.811, "beta": 107.21}, "sites": [["C", "4e", -0.0014, 0.2228, 0.0704], ["C", "4e", 0.2253, 0.1259, 0.5141], ["C", "4e", 0.2389, 0.1265, 0.6551], ["H", "4e", 0.0442, 0.2502, 0.3586], ["H", "4e", 0.1273, 0.6436, 0.4415], ["H", "4e", 0.3112, 0.0681, 0.4482], ["N", "4e", 0.0696, 0.2232, 0.4622], ["N", "4e", 0.098, 0.22, 0.6905], ["Br", "4e", 0.4422, 0.0188, 0.791]], "relaxed_in": "r²SCAN+rVV10", "starting_structure": "a measured one from the Crystallography Open Database"}, "values": {"filled_shells": {"C 2p": {"electrons_per_atom": 2.6, "centre_eV": -5.07, "lower_mark_eV": -9.6, "upper_mark_eV": -0.2}, "H 1s": {"electrons_per_atom": 0.6, "centre_eV": -7.24, "lower_mark_eV": -10.4, "upper_mark_eV": -5.1}, "N 2p": {"electrons_per_atom": 3.6, "centre_eV": -4.9, "lower_mark_eV": -10.0, "upper_mark_eV": -1.6}, "Br 4p": {"electrons_per_atom": 5.0, "centre_eV": -2.79, "lower_mark_eV": -5.8, "upper_mark_eV": -1.1}}, "shares_within_0.3_eV_of_the_valence_band_top_percent": {"C 2p": 73, "Br 4p": 21, "N 2p": 5, "the rest": 1}, "shares_within_0.3_eV_of_the_conduction_band_bottom_percent": {"C 2p": 34, "Br 4p": 21, "N 2p": 13, "H 1s": 3, "the rest": 29}, "shares_of_the_highest_filled_state_percent": {"C 2p": 66, "Br 4p": 28, "N 2p": 5, "the rest": 1}, "shares_of_the_lowest_empty_state_percent": {"C 2p": 33, "N 2p": 19, "Br 4p": 17, "H 1s": 2, "the rest": 30}}, "ground_state": {"method": "r²SCAN+rVV10", "program": "our DFT code", "energy_above_hull_meV_per_atom": 301, "magnetic_order": "none"}, "notes_on_the_results": {"notes": ["What a shell has below the lowest energy that is counted, as in the 2s bands of N, O and F, is left out, so its count can be short. That limit may run through a band here, so the marks and centres of H 1s and N 2p may depend on it.", "The remaining notes are on the crystal's structure and ground state.", "Its volume ends 6% smaller than in the measured structure from which it began. The calculation leaves out thermal and zero-point expansion."]}, "run_times": {"this_property": ["Our DFT code, r²SCAN+rVV10 single point with density of states (36 atoms, 63 k-points, 450-point k-mesh for the density of states): 38 s on 16 vCPUs (AMD EPYC)."]}}